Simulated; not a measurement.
{"formula": "CaAg3", "space_group": "P6_3/mmc", "property": "Bader charges", "method": {"name": "r²SCAN, with Bader's analysis of the density", "program": "our DFT code", "known_error": "In our tests on over 100 crystals, our DFT code's and VASP's mean charges of an element differed by 0.01 e in the median, and by about 0.3 e at most, in perchlorates, where our DFT code's match a calculation with all the electrons."}, "notes": ["A Bader charge is not an oxidation state: in a salt it's usually smaller, and in an alloy it also counts how the atoms share the space.", "Our own script averages the atoms' charges, and gives any maximum of the density on a bond between two like atoms of a non-metal or metalloid to those atoms.", "Electrons between the atoms, as in an electride, count as an atom's unless the density has a maximum there."], "caution": "The crystal's structure or ground state is in some doubt; see the notes after the results.", "structure": {"cell": {"a": 6.277, "c": 4.877}, "sites": [["Ca", "2c", "1/3", "2/3", 0.25], ["Ag", "6h", 0.8459, 0.6918, 0.25]], "relaxed_in": "r²SCAN", "starting_structure": "a calculated one from the Alexandria database"}, "values": {"mean_charges_e": {"Ca": 1.4, "Ag": -0.47}, "mean_basin_volumes_Å3": {"Ca": 13.5, "Ag": 23.2}}, "ground_state": {"method": "r²SCAN", "program": "our DFT code", "energy_above_hull_meV_per_atom": 60, "magnetic_order": "none"}, "notes_on_the_results": {"notes": ["The remaining notes are on the crystal's structure and ground state.", "Another structure of this formula, one from Alexandria in space group R-3m, lies 44 meV per atom below the crystal."]}, "run_times": {"this_property": ["Our DFT code, r²SCAN single point with Bader charges (8 atoms, 640 k-points): 24 s on 4 vCPUs (Intel Xeon)."]}}